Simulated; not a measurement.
{"formula": "C16H12BrNO", "space_group": "P-1", "property": "refractive index and optical absorption", "method": {"name": "r²SCAN+rVV10 by independent particles, moved to HSE06's gap, without excitons, local fields, phonons or spin–orbit coupling", "program": "dft", "known_error": "In our tests on three crystals of molecules or rare-gas atoms the refractive index was 6 to 9% too high, partly because their relaxed cells are denser than the measured ones."}, "notes": ["Local fields, which are strong in a molecule or a molecular ion, would lower the index most along its bonds, and can halve the birefringence, though they hardly changed a carbonate's.", "The onsets rest on HSE06's gap, which is too narrow in such crystals, and leave out excitons, which lower a real edge and so take back much of that error, or reverse it. In our two tests, that gap lay 0.3 and 0.4 eV above the measured edge of absorption.", "The remaining notes are on the crystal's structure and ground state.", "In a crystal of molecules, the gap in r²SCAN+rVV10 was typically 35 to 45% narrower than by G₀W₀ in our tests."], "structure": {"cell": {"a": 4.43, "b": 9.414, "c": 14.883, "alpha": 88.54, "beta": 84.26, "gamma": 87.63}, "sites": [["C", "2i", 0.0031, 0.2543, 0.0489], ["C", "2i", 0.066, 0.7539, 0.7891], ["C", "2i", 0.0857, 0.7803, 0.4008], ["C", "2i", 0.0923, 0.9582, 0.6744], ["C", "2i", 0.1305, 0.8061, 0.8718], ["C", "2i", 0.1315, 0.3573, 0.2115], ["C", "2i", 0.1334, 0.9627, 0.28], ["C", "2i", 0.1575, 0.1338, 0.5521], ["C", "2i", 0.1739, 0.649, 0.4381], ["C", "2i", 0.198, 0.3661, 0.0488], ["C", "2i", 0.212, 0.8137, 0.7018], ["C", "2i", 0.2273, 0.8286, 0.3168], ["C", "2i", 0.2612, 0.4174, 0.1313], ["C", "2i", 0.3994, 0.5647, 0.3932], ["C", "2i", 0.4568, 0.3875, 0.6898], ["C", "2i", 0.4594, 0.7417, 0.2726], ["H", "2i", 0.0591, 0.6161, 0.5025], ["H", "2i", 0.182, 0.3983, 0.2756], ["H", "2i", 0.184, 0.7417, 0.6468], ["H", "2i", 0.2432, 0.0021, 0.2165], ["H", "2i", 0.2856, 0.8917, 0.8742], ["H", "2i", 0.2961, 0.412, 0.9858], ["H", "2i", 0.2763, 0.4525, 0.7247], ["H", "2i", 0.407, 0.9449, 0.5629], ["H", "2i", 0.4115, 0.505, 0.1335], ["H", "2i", 0.4578, 0.8196, 0.7044], ["H", "2i", 0.4262, 0.2219, 0.7912], ["H", "2i", 0.4645, 0.4621, 0.4218], ["O", "2i", 0.2961, 0.1687, 0.4784], ["N", "2i", 0.2304, 0.0078, 0.594], ["Br", "2i", 0.0894, 0.8148, 0.0637]], "relaxed_in": "r²SCAN+rVV10", "starting_structure": "a measured one from the Crystallography Open Database"}, "values": {"refractive_index_at_long_wavelengths": 1.87, "electronic_permittivity": 3.49, "refractive_index_at_589_nm": 1.94, "refractive_index_at_589_nm_by_polarisation": {"at 30° from a": 1.74, "at 23° from b": 2.0, "at 28° from c": 2.06}, "birefringence_at_long_wavelengths": 0.274, "birefringence_at_589_nm": 0.318, "abbe_number": 16, "onset_of_direct_absorption_at_1_per_μm_eV": 3.77, "onset_above_band_gap_eV": 0.14, "onset_of_direct_absorption_at_10_per_μm_eV": 3.83, "direct_absorption_at_589_nm_per_μm": 0, "efficiency_of_an_ideal_solar_cell_0.5_μm_thick_by_direct_absorption_percent": 0.4}, "ground_state": {"method": "r²SCAN+rVV10", "program": "dft", "energy_above_hull_meV_per_atom": 201, "magnetic_order": "none"}, "notes_on_the_results": {"notes": ["Every transition is moved up by 0.71 eV, which makes the least direct gap 3.63 eV, as in HSE06. That is also its band gap.", "The transition across r²SCAN+rVV10's least direct gap, at Γ, is forbidden or nearly so: its Kane energy 2|p|²/m is under 0.01 eV. The first transition at that point whose mean Kane energy is 1 eV or more lies 0.20 eV higher.", "Some polarisation reaches 1 per μm at 3.71 eV, and at 3.85 eV all of them do, a spread of 0.14 eV. The first polarisation lies at 18° from a and the last at 43° from a, 61° apart.", "Up to 11 eV, the mean ε₂, smoothed by 0.1 eV, has 6 peaks, of which the lowest in energy and the most prominent are 3.8 at 4.2 eV, 5.9 at 5.7 eV, 1.7 at 7.4 eV and 2.4 at 10.6 eV."]}, "run_times": {"this_property": ["HSE06 single point with band energies (62 atoms, 20 k-points, bands at 6 k-points): 57 s on 32 vCPUs (Intel Xeon).", "r²SCAN+rVV10 single point with independent-particle optics (62 atoms, 32 k-points, 244 bands, k·p interpolation between the k-points): 28 s on 16 vCPUs (AMD EPYC).", "r²SCAN+rVV10 single point with independent-particle optics (62 atoms, 32 k-points, 1 k-point for the optics, 87 empty bands): 19 s on 16 vCPUs (AMD EPYC).", "Together these used 43 vCPU-minutes."]}}